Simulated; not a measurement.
{"formula": "C4H8N10O6", "space_group": "P2_1/c", "property": "orbital make-up of the electronic states", "method": {"name": "r²SCAN+rVV10, with Löwdin's projections of the states", "program": "our DFT code", "known_error": "In our tests on 61 crystals, our DFT code and VASP agreed within 0.05 eV on a centre and 1 point on a share nine times in ten, but another choice of orbitals often changes a share by 10 to 60% of itself, and typically moves a centre by 0.1 eV, or by 0.3 for an early metal's d and 0.7 for a metal's p."}, "notes": ["Our DFT code projects the states on free atoms' orbitals, made orthogonal by Löwdin's method, and our own script averages over energy, so counts and shares are approximate.", "A shell's centre is the mean energy of the middle 80% of its filled states, over all its element's atoms, and its marks are the means around their 10% and 90% points. Its count includes its share of the bonds, so a formally empty shell has one too.", "Energies are from the valence-band top, and states are counted down to −12 eV. A shell may have gaps between its marks, so its centre is a mean and needn't be a level. Weight in a distant band can pull a mark far out, and the centre too.", "The shares of the highest filled and the lowest empty state are means over any states that are degenerate with them. Those within 0.3 eV can differ, since a flatter band nearby can outweigh that state.", "The rest of the states lies in shells that aren't named, such as most elements' outer s, or in no orbital, as between the atoms.", "The remaining notes are on the crystal's structure and ground state.", "In a crystal of molecules, the gap in r²SCAN+rVV10 was typically 35 to 45% narrower than by G₀W₀ in our tests."], "caution": "Some of these results are doubtful; see the notes after them.", "structure": {"cell": {"a": 5.011, "b": 17.902, "c": 6.25, "beta": 114.84}, "sites": [["C", "4e", 0.0698, 0.0331, 0.0632], ["C", "4e", 0.4097, 0.1088, 0.2904], ["H", "4e", 0.0975, 0.1986, 0.2025], ["H", "4e", 0.0607, 0.091, 0.6062], ["H", "4e", 0.3621, 0.1232, 0.7759], ["H", "4e", 0.5166, 0.5053, 0.755], ["O", "4e", 0.045, 0.7143, 0.8146], ["O", "4e", 0.2693, 0.0783, 0.6917], ["O", "4e", 0.4942, 0.7455, 0.0481], ["N", "4e", 0.0653, 0.5968, 0.4537], ["N", "4e", 0.1489, 0.1436, 0.187], ["N", "4e", 0.2928, 0.6993, -0.0271], ["N", "4e", 0.3217, 0.6292, 0.0527], ["N", "4e", 0.3605, 0.0376, 0.211]], "relaxed_in": "r²SCAN+rVV10", "starting_structure": "a measured one from the Crystallography Open Database"}, "values": {"filled_shells": {"C 2p": {"electrons_per_atom": 1.9, "centre_eV": -6.14, "lower_mark_eV": -10.0, "upper_mark_eV": -1.9}, "H 1s": {"electrons_per_atom": 0.4, "centre_eV": -8.08, "lower_mark_eV": -11.2, "upper_mark_eV": -5.5}, "O 2p": {"electrons_per_atom": 4.6, "centre_eV": -3.58, "lower_mark_eV": -8.1, "upper_mark_eV": -1.0}, "N 2p": {"electrons_per_atom": 3.0, "centre_eV": -5.32, "lower_mark_eV": -9.8, "upper_mark_eV": -1.2}}, "shares_within_0.3_eV_of_the_valence_band_top_percent": {"N 2p": 70, "C 2p": 15, "O 2p": 14, "the rest": 1}, "shares_within_0.3_eV_of_the_conduction_band_bottom_percent": {"N 2p": 49, "O 2p": 35, "C 2p": 13, "the rest": 3}, "shares_of_the_highest_filled_state_percent": {"N 2p": 70, "O 2p": 15, "C 2p": 14, "the rest": 1}, "shares_of_the_lowest_empty_state_percent": {"N 2p": 48, "O 2p": 33, "C 2p": 15, "H 1s": 1, "the rest": 4}}, "ground_state": {"method": "r²SCAN+rVV10", "program": "our DFT code", "energy_above_hull_meV_per_atom": 386, "magnetic_order": "none"}, "notes_on_the_results": {"notes": ["What a shell has below the lowest energy that is counted, as in the 2s bands of N, O and F, is left out, so its count can be short. That limit may run through a band here, so the marks and centres of H 1s may depend on it.", "The remaining notes are on the crystal's structure and ground state.", "Its volume ends 7% smaller than in the measured structure from which it began. The calculation leaves out thermal and zero-point expansion."]}, "run_times": {"this_property": ["Our DFT code, r²SCAN+rVV10 single point with density of states (56 atoms, 90 k-points, 480-point k-mesh for the density of states): 4.1 min on 16 vCPUs (Intel Xeon)."]}}